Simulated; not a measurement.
{"what": "The least recoil energy that knocks Cl off a surface, as in sputtering and in the ion step of plasma atomic layer etching", "surface": "bare Ge(100), with buckled dimers (p(2×2)), then modified (added HCl: 6 in the cell, or 4.7 per nm²)", "kick": "It's given to the Cl atom, along the outward normal.", "series": "Other records change the material, its ending, the modifier, its coverage, the kicked atoms or the angle.", "method": "Born–Oppenheimer molecular dynamics in plane-wave PAW DFT, with r²SCAN in VASP, a cutoff of 400 eV and no dipole correction. It has a shifted 2×2 mesh, Gaussian smearing of 0.08 eV, whose free energy it follows, and the PAW files Cl, Ge and H.", "search": "The kicked atoms are given one common velocity, and the rest start still, at 0 K. Velocity Verlet moves them on VASP's forces, with no thermostat and a time step that keeps each move under about 0.1 Å. As bonds stretch, the electrons are solved again from spin-polarised starts, and a lower state is taken. A trial near the threshold then goes back to about where that state became the lower. The energy that it still gains is added to the outward motion of the kicked atoms and their ligands. A trial ends once the leading atom has turned back, or has come clear, with whatever it carries, by 2.5 Å more than the covalent radii's sum and at least 4 Å, or by 0.8 Å less once it's over the whole slab and pulled by under 0.2 eV/Å. One that does neither in 1.6 ps or 700 steps, or that nears the slab's next image, counts as not leaving. One that is clear counts as leaving if it has energy to spare. That is its kinetic energy along the normal, less the binding that remains and the numerical drift of the total energy, of which a hot molecule, or one with atoms that weren't kicked, is charged only its rise's share. The binding comes from the slab and the fragment calculated apart, each neutral and as it stands. Kicks are tried until one that takes it off and one that doesn't lie within 6%. That assumes that a stronger kick never does less, which can fail where the atom runs into others or can take them with it. Where that seemed likely, a weaker kick was tried too.", "limits": "This is one site and one direction, and counts only the first flight. What leaves is taken to be neutral, and the electrons stay in their lowest state that was found. Their total spin is free to change, which a real flight may be too quick for, and would then cost more. There are no vibrations, which would spread the threshold, and no spin–orbit coupling, which would lower it for a heavy open-shell atom. It isn't the ion energy at which sputtering begins, since an ion passes on only part of its energy, and that has to be turned outwards.", "check_against_measurements": "Three thresholds in r²SCAN were checked against electron-beam damage. A threshold's largest part is the energy to free an atom, which was checked by 24 elements' cohesive energies, without zero-point or spin–orbit terms. In r²SCAN those are a mean of 0.36 eV (6%) off, and the differences between elements 0.51 eV (25%), of which 94% have the right sign. The three thresholds meet the marks that were set beforehand, but those differences miss theirs, of 20%, so a comparison between elemental solids is rough. Its bonds to other elements weren't checked.", "slab": "Cl₆Ge₅₆H₂₂, over 128 Å². The slab was cut from the bulk crystal, with 7 atomic layers and an H-capped back. The lowest 2 layers and their H are held. Of the surface before its modification: The p(2×2) buckling stands in for the real face's closely related c(4×2). The modified layer is the lowest, in r²SCAN+rVV10 in our DFT code, of those that learned potentials proposed after 10,996 trial structures. A plasma leaves a layer that is less ordered, and often thicker. Its lattice is r²SCAN+rVV10's, from our DFT code. Its free atoms were relaxed in r²SCAN in VASP, to a largest force of 0.03 eV/Å.", "threshold_in_r²SCAN": {"eV": 4.06, "between_eV": [4.004, 4.224], "found": "where the spare energy vanishes, by interpolation", "the_Cl_leaves_just_above_it_as": "Cl", "ratio_to_the_frozen_removal_energy": 1.1}, "the_kicked_atoms": {"about": "In r²SCAN, before the kick. Bonds are judged by distance, up to 1.25 times the covalent radii's sum, but none is counted between a compound's cations, and only one for an H on a non-metal. Bader's charges scatter by about 0.1 e between like atoms, and divide a bond between the host's own atoms unreliably.", "kicked_mass_Da": 35.5, "depth_of_the_Cl_under_the_highest_atom_Å": 0.0, "bonds_to_the_rest_Å": {"Cl–Ge": [2.17]}, "Bader_charges_e": {"the_kicked_Cl": -0.52, "mean_of_the_atoms_that_hold_it": {"Ge": 0.74}}, "the_slab's_gap_on_these_k_points_eV": 1.55}, "frozen_removal_energy": {"about": "The energy to take the kicked atoms far away with every atom frozen, theirs and the slab's, as single points on the r²SCAN structure. The slab and the free atoms are each neutral, and each the lowest that a few starting spins led to. The other methods start from r²SCAN's electronic states, and only rVV10 has long-range dispersion. Nothing relaxes, so it's more than a desorption energy.", "eV": {"r²SCAN": 3.69, "r²SCAN+rVV10": 3.8, "PBEsol": 3.97, "RPBE": 3.44, "HSE06": 3.7}, "the_methods": "agree that it costs energy", "spread_eV": 0.54, "spread_%_of_r²SCAN's": 14.5, "moments_in_r²SCAN_μB": {"free Cl": 1, "the slab that is left": 1.0}}, "trials_in_r²SCAN": [{"kick_eV": 4.004, "outcome": "Cl comes clear, but would fall back", "after_fs": 119, "steps_calculated": 55, "highest_rise_Å": 2.79, "kinetic_energy_along_the_normal_eV": 0.26, "binding_that_remains_eV": 0.34, "spare_eV": -0.07, "gained_by_changes_of_spin_state_eV": 0.04, "drift_of_the_total_energy_%_of_the_kick": -0.2}, {"kick_eV": 4.224, "outcome": "Cl leaves", "after_fs": 103, "steps_calculated": 50, "highest_rise_Å": 2.82, "kinetic_energy_along_the_normal_eV": 0.51, "binding_that_remains_eV": 0.32, "spare_eV": 0.19, "gained_by_changes_of_spin_state_eV": 0.03, "drift_of_the_total_energy_%_of_the_kick": -0.1}, {"kick_eV": 5.473, "outcome": "Cl leaves", "after_fs": 74, "steps_calculated": 36, "highest_rise_Å": 2.91, "kinetic_energy_along_the_normal_eV": 1.85, "binding_that_remains_eV": 0.32, "spare_eV": 1.52, "gained_by_changes_of_spin_state_eV": 0.02, "drift_of_the_total_energy_%_of_the_kick": 0.1}], "the_slowest_flight_that_left": {"about": "In r²SCAN, after the kick of 4.224 eV. The rise, the kinetic energy and the pull are along the normal, for the centre of mass of the kicked atoms with any ligands that hung on them, less any that have broken away. Their moment is that within the PAW spheres, which hold only part of it.", "columns": ["fs", "rise_Å", "kinetic_energy_eV", "the_cell's_potential_energy_eV", "pull_back_eV_per_Å", "moment_μB"], "rows": [[12.9, 0.59, 3.23, 0.97, 2.32, 0.0], [23.84, 1.01, 2.3, 1.8, 2.02, 0.0], [41.44, 1.56, 1.36, 2.63, 1.43, 0.0], [61.24, 2.03, 0.87, 3.09, 0.76, 0.38], [85.44, 2.51, 0.6, 3.37, 0.37, 0.46]], "hardest_pull_eV_per_Å": 2.32, "at_a_rise_of_Å": 0.59, "as_Cl_comes_clear": {"angle_from_the_normal_deg": 14, "kinetic_energy_of_its_sideways_motion_eV": 0.03, "kinetic_energy_of_the_slab_eV": 0.23, "largest_move_of_an_atom_of_the_slab_Å": 0.85}}, "least_energy_of_a_particle_that_could_give_the_kick": {"about": "By the kinematics of one elastic head-on collision, from the r²SCAN threshold. They hold only for one direct hit from behind the atom, as by an electron that has crossed a thin foil, and aren't thresholds for a plasma's ions.", "an_ion_eV": {"He": 11.1, "Ne": 4.39, "Ar": 4.08, "Kr": 4.86, "Xe": 6.07}, "an_electron_keV": 61.9}, "tests_of_the_method": {"The frozen removal energy in r²SCAN on a Γ-centred 3×3 mesh": {"eV": 3.69, "difference_eV": 0.0, "difference_%": 0.0}}, "structure": {"about": "In Å, with atoms counted from 0.", "cell": [[11.313, 0.0, 0.0], [0.0, 11.313, 0.0], [0.0, 0.0, 25.3]], "symbols": ["Ge", "Ge", "Ge", "Ge", "Ge", "Ge", "Ge", "Ge", "Ge", "Ge", "Ge", "Ge", "Ge", "Ge", "Ge", "Ge", "H", "H", "H", "H", "H", "H", "H", "H", "H", "H", "H", "H", "H", "H", "H", "H", "Ge", "Ge", "Ge", "Ge", "Ge", "Ge", "Ge", "Ge", "Ge", "Ge", "Ge", "Ge", "Ge", "Ge", "Ge", "Ge", "Ge", "Ge", "Ge", "Ge", "Ge", "Ge", "Ge", "Ge", "Ge", "Ge", "Ge", "Ge", "Ge", "Cl", "Cl", "Cl", "Cl", "H", "H", "Ge", "Ge", "Ge", "Ge", "Ge", "Ge", "Ge", "Ge", "Ge", "Ge", "Ge", "H", "H", "Cl", "H", "H", "Cl"], "positions": [[8.485, 5.657, 2.938], [0.0, 8.485, 2.938], [8.485, 0.0, 2.938], [0.0, 2.828, 2.938], [2.828, 5.657, 2.938], [5.657, 8.485, 2.938], [2.828, 0.0, 2.938], [5.657, 2.828, 2.938], [9.899, 4.243, 4.352], [1.414, 7.071, 4.352], [9.899, 9.899, 4.352], [1.414, 1.414, 4.352], [4.243, 4.243, 4.352], [7.071, 7.071, 4.352], [4.243, 9.899, 4.352], [7.071, 1.414, 4.352], [7.63, 4.815, 2.007], [9.34, 6.498, 2.007], [0.842, 9.34, 2.007], [10.472, 7.63, 2.007], [7.648, 10.459, 2.0], [9.322, 0.855, 2.0], [10.459, 1.992, 2.0], [0.855, 3.665, 2.0], [1.992, 4.802, 2.0], [3.665, 6.511, 2.0], [4.802, 7.648, 2.0], [6.511, 9.322, 2.0], [1.974, 10.472, 2.007], [3.683, 0.842, 2.007], [4.815, 1.974, 2.007], [6.498, 3.683, 2.007], [-0.006, 5.641, 5.765], [2.834, 8.471, 5.762], [11.307, -0.002, 5.761], [2.821, 2.841, 5.751], [5.653, 5.674, 5.765], [8.465, 8.495, 5.756], [5.669, 11.319, 5.763], [8.501, 2.825, 5.764], [1.408, 4.226, 7.195], [1.39, 9.87, 7.144], [4.26, 1.448, 7.137], [7.102, 4.275, 7.146], [9.854, 7.048, 7.139], [7.08, 9.912, 7.204], [9.908, 1.413, 7.202], [2.838, -0.001, 8.474], [5.689, 2.887, 8.534], [8.485, 5.656, 8.624], [11.261, 8.43, 8.527], [8.522, -0.011, 8.645], [0.029, 2.787, 8.647], [7.011, 1.415, 9.977], [9.971, 4.283, 10.011], [9.983, 9.866, 10.037], [1.467, 1.309, 10.024], [5.114, 0.527, 11.253], [8.492, 2.828, 11.291], [0.565, 10.746, 11.307], [3.34, 2.315, 11.243], [2.878, 2.764, 13.319], [7.396, 3.972, 12.776], [-5.704, 11.41, 13.32], [9.692, 1.528, 12.56], [0.345, 10.981, 12.804], [-0.697, 6.366, 12.482], [4.242, 7.071, 7.212], [2.821, 5.628, 8.616], [5.678, 8.494, 8.627], [4.274, 4.229, 10.028], [7.062, 7.05, 10.061], [4.204, 9.944, 9.986], [1.37, 7.068, 9.97], [5.252, 6.033, 11.326], [8.242, 8.762, 11.331], [11.427, 5.601, 11.436], [2.302, 8.979, 11.184], [7.185, 9.852, 11.608], [12.412, 4.636, 12.111], [2.729, 8.467, 13.266], [5.422, 5.861, 12.829], [4.16, 7.107, 11.111], [-2.47, 8.16, 13.331]], "held_atoms": [0, 1, 2, 3, 4, 5, 6, 7, 8, 9, 10, 11, 12, 13, 14, 15, 16, 17, 18, 19, 20, 21, 22, 23, 24, 25, 26, 27, 28, 29, 30, 31], "kicked_atoms": [83], "direction_of_the_kick": [0, 0, 1], "moves_of_over_0.2_Å_by_the_end_of_the_trial_at_4.224_eV": {"H 66": [-0.15, 0.15, -0.09], "Ge 75": [0.18, -0.19, 0.43], "H 78": [0.24, -0.27, 0.77], "H 79": [-0.12, 0.11, 0.2], "Cl 83": [-0.27, 0.26, 2.82]}}, "run_times": ["r²SCAN relaxation in VASP (84 atoms): 419 s on 32 vCPUs (Intel Xeon).", "single point in VASP (r²SCAN), 7 runs (83 to 84 atoms): 88 to 2,833 s each on 32 vCPUs (AMD EPYC, Intel Xeon).", "single points of a free atom or molecule in VASP, in several spin states (r²SCAN) (1 atoms): 31 s on 16 vCPUs (AMD EPYC).", "a leg of a r²SCAN trajectory in VASP, 6 runs (84 atoms): 637 to 5,497 s each on 32 vCPUs (AMD EPYC, Intel Xeon).", "single points in VASP (r²SCAN, r²SCAN+rVV10, PBEsol, RPBE), 2 runs (83 to 84 atoms): 210 to 351 s each on 32 vCPUs (AMD EPYC, Intel Xeon).", "single points of a free atom or molecule in VASP, in several spin states (r²SCAN, r²SCAN+rVV10, PBEsol, RPBE) (1 atoms): 41 s on 16 vCPUs (AMD EPYC).", "r²SCAN single point in VASP, with Bader's charges by critic2 (84 atoms): 125 s on 32 vCPUs (AMD EPYC).", "single points in VASP (r²SCAN, HSE06), 2 runs (83 to 84 atoms): 1,368 to 1,539 s each on 32 vCPUs (AMD EPYC).", "single points of a free atom or molecule in VASP, in several spin states (r²SCAN, HSE06) (1 atoms): 42 s on 16 vCPUs (Intel Xeon)."]}